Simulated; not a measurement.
{"formula": "Sc4Ni3Ga16", "space_group": "P4/mmm", "property": "optical response and colour of a metal", "method": {"name": "r²SCAN", "program": "dft", "known_error": "In our tests on 21 metals, its reflectance near 633 nm missed the measured one by 4 percentage points in the median, but by 19 to 28 in copper, TiN and AuAl₂, and in an earlier test by 38 in VN."}, "notes": ["The spectrum is that of independent particles, without local fields or spin–orbit coupling. The free electrons' damping isn't calculated, but taken as 0.1 eV. The transitions between bands are smeared by 0.1 eV, and their lifetimes, which would smooth peaks and dips, are left out.", "A reflectance is a flat surface's at normal incidence, and the colour is that of its mirror reflection in daylight. They and ε are means over polarisations. The film is free-standing and has that mean ε, and the sunlight is AM1.5G. The sphere is far smaller than the wavelength, and a value for a range is a mean over photon energy.", "The lowest plasmon is taken as the first energy at which ε₁ rises through zero with an ε₂ under 2, or under 5 if that zero is sharp. The strongest peak of energy loss can lie far higher. Over 8 eV ε₁ often grazes zero, so the plasmon can be many eV wide, and another zero could have counted. Its energy hasn't been tested against measurement."], "values": {"unscreened_plasma_energy_of_free_electrons_eV": 3.53, "least_unscreened_plasma_energy_over_polarisations_eV": 2.48, "polarisation_of_plasmon_and_onset": "across c", "lowest_plasmon_eV": 14.85, "interband_onset_eV": null, "reflectance_percent": {"450 nm": 62, "550 nm": 59, "633 nm": 60, "650 nm": 60}, "permittivity_at_633_nm": {"ε1": 0.71, "ε2": 30}, "interband_ε2": {"0.5 eV": 48, "0.75 eV": 45, "1 eV": 41, "1.25 eV": 41, "1.5 eV": 39, "2 eV": 29, "3 eV": 19, "5 eV": 8.9}, "colour_CIELAB": {"L*": 82, "a*": 0, "b*": -1, "C*": 1}, "sunlight_absorbed_by_an_opaque_piece_percent": 38, "daylight_through_a_10_nm_film_percent": 14, "width_of_hyperbolic_range_eV": 0.0, "absorption_of_a_small_sphere_in_water_um2_per_um3": {"400 to 700 nm": 10, "700 to 1350 nm": 3.4}, "mean_interband_ε2_from_800_to_2500_nm": 42}, "structure": {"cell": {"a": 5.89, "c": 10.624}, "sites": [["Sc", "4i", 0, 0.5, 0.1917], ["Ni", "1a", 0, 0, 0], ["Ni", "2e", 0, 0.5, 0.5], ["Ga", "2g", 0, 0, 0.2229], ["Ga", "2h", 0.5, 0.5, 0.198], ["Ga", "4j", 0.2811, 0.2811, 0], ["Ga", "8r", 0.2541, 0.2541, 0.3776]], "relaxed_in": "r²SCAN", "starting_structure": "a calculated one from the Alexandria database"}, "ground_state": {"method": "r²SCAN", "program": "dft", "energy_above_hull_meV_per_atom": 8, "magnetic_order": "none"}, "notes_on_the_results": {"notes": ["The free electrons' plasma energy is 3.53 eV (4.0 across c and 2.5 along c). The plasmon is given for light polarised across c, where the crystal conducts best. That polarisation's ε₁ first rises through zero at 0.85 eV, but with an ε₂ of 45 that is too damped to count as a plasmon. The lowest zero that is sharp, or has little loss, is the plasmon at 14.85 eV.", "For light polarised across c, the ε₂ of the transitions between bands is already over 1 at 0.3 eV, the lowest energy that is looked at, so no onset is given. A clear window, in which it stays under 1 just above the plasmon, is looked for only where the plasmon lies under 5 eV.", "At 633 nm, by axis, ε is −2.1 + 29i across c and 6.3 + 31i along c. Depending on the polarisation, it reflects 61% across c and 58% along c, a contrast of 3 points.", "The absorption of a small sphere of it in water has no strong, clear peak between 0.5 and 5 eV, but rises to 55 μm² per μm³ by 5 eV. The sphere's plasmon needs ε₁ near −3.5 and a small ε₂.", "From 1.68 eV to 2.46 eV, ε₁ is negative for one polarisation and positive for another, and that is the widest of several such stretches. But to count as hyperbolic it has to be larger in size than ε₂ in both, and no such range is 0.05 eV wide. Within that stretch it comes nearest at 2.35 eV, where ε is −3.0 + 26i across c and 3.9 + 35i along c."]}, "run_times": {"this_property": ["r²SCAN single point with independent-particle optics (23 atoms, 192 k-points, 48-point k-mesh for the optics, 301 bands, k·p interpolation between the k-points): 36 s on 16 vCPUs (AMD EPYC)."]}}